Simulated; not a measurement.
{"formula": "Cu2GaAlTe4", "space_group": "I-4", "property": "orbital make-up of the electronic states", "method": {"name": "r²SCAN+rVV10, with Löwdin's projections of the states", "program": "our DFT code", "known_error": "In our tests on 61 crystals, our DFT code and VASP agreed within 0.05 eV on a centre and 1 point on a share nine times in ten, but another choice of orbitals often changes a share by 10 to 60% of itself, and typically moves a centre by 0.1 eV, or by 0.3 for an early metal's d and 0.7 for a metal's p."}, "notes": ["Our DFT code projects the states on free atoms' orbitals, made orthogonal by Löwdin's method, and our own script averages over energy, so counts and shares are approximate.", "A shell's centre is the mean energy of the middle 80% of its filled states, over all its element's atoms, and its marks are the means around their 10% and 90% points. Its count includes its share of the bonds, so a formally empty shell has one too.", "The shares of the highest filled and the lowest empty state are means over any states that are degenerate with them. Those within 0.3 eV can differ, since a flatter band nearby can outweigh that state.", "The rest of the states lies in shells that aren't named, such as most elements' outer s, or in no orbital, as between the atoms. Most metals' empty p shells aren't projected on, so their neighbours' counts and shares take in part of that weight.", "These states are calculated without spin–orbit coupling, which would split Te 5p.", "The remaining notes are on the crystal's structure and ground state.", "r²SCAN+rVV10 puts Cu's and Ag's filled d levels too high, so such a compound's gap is typically 0.6 to 1.1 eV too narrow, and can close.", "With spin–orbit coupling a gap in r²SCAN+rVV10 is usually too narrow, so it needn't be nearer the real one than the gap without."], "values": {"filled_shells": {"Cu 3d": {"electrons_per_atom": 9.8, "centre_eV": -2.28, "lower_mark_eV": -3.5, "upper_mark_eV": -1.2}, "Ga 4s": {"electrons_per_atom": 1.2, "centre_eV": -7.47, "lower_mark_eV": -12.5, "upper_mark_eV": -3.8}, "Ga 4p": {"electrons_per_atom": 1.9, "centre_eV": null, "lower_mark_eV": null, "upper_mark_eV": -1.7}, "Al 3p": {"electrons_per_atom": 1.8, "centre_eV": null, "lower_mark_eV": null, "upper_mark_eV": -1.7}, "Te 5s": {"electrons_per_atom": 1.7, "centre_eV": -11.88, "lower_mark_eV": -12.6, "upper_mark_eV": -8.0}, "Te 5p": {"electrons_per_atom": 4.5, "centre_eV": -3.39, "lower_mark_eV": -5.9, "upper_mark_eV": -1.0}}, "shares_within_0.3_eV_of_the_valence_band_top_percent": {"Te 5p": 62, "Cu 3d": 31, "Ga 4p": 1, "Al 3p": 1, "Te 5s": 1, "the rest": 4}, "shares_within_0.3_eV_of_the_conduction_band_bottom_percent": {"Te 5p": 37, "Ga 4s": 31, "Al 3p": 8, "Te 5s": 7, "Cu 3d": 5, "Ga 4p": 1, "the rest": 11}, "shares_of_the_highest_filled_state_percent": {"Te 5p": 66, "Cu 3d": 30, "Ga 4p": 1, "the rest": 3}, "shares_of_the_lowest_empty_state_percent": {"Ga 4s": 32, "Te 5p": 29, "Te 5s": 12, "Al 3p": 12, "Cu 3d": 4, "the rest": 11}}, "structure": {"cell": {"a": 6.009, "c": 11.951}, "sites": [["Cu", "2a", 0, 0, 0], ["Cu", "2c", 0, 0.5, 0.25], ["Ga", "2b", 0, 0, 0.5], ["Al", "2d", 0, 0.5, 0.75], ["Te", "8g", 0.2395, 0.2497, 0.1253]], "relaxed_in": "r²SCAN+rVV10", "starting_structure": "a calculated one from the Open Quantum Materials Database"}, "ground_state": {"method": "r²SCAN+rVV10", "program": "our DFT code", "energy_above_hull_meV_per_atom": 1, "magnetic_order": "none"}, "notes_on_the_results": {"notes": ["Part of Ga 4p lies far down, among the s bands, which pull its lower mark down to −11.9 eV, and can pull its centre too, which comes out at −5.24 eV, so neither is given as a value.", "Part of Al 3p lies far down, among the s bands, which pull its lower mark down to −12.0 eV, and can pull its centre too, which comes out at −5.42 eV, so neither is given as a value.", "Energies are from the valence-band top, and states are counted down to −12 eV, or −17 for Ga 4s, Ga 4p, Al 3p, Te 5s and Te 5p. A shell may have gaps between its marks, so its centre is a mean and needn't be a level. Weight in a distant band can pull a mark far out, and the centre too."]}, "run_times": {"this_property": ["Our DFT code, r²SCAN+rVV10 single point with density of states (8 atoms, 5×5×5 k-mesh, 11×11×11 k-mesh for the density of states): 25 s on 16 vCPUs (AMD EPYC)."]}}